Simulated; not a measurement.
{"material": "amorphous As₃₉Ge₆Te₅₅", "family": "selector and phase-change alloys", "design": {"base": "Te", "second": "As", "second_percent": 39, "third": "Ge", "third_percent": 6, "fourth": null, "fourth_percent": 0}, "nominal_atomic_percent": {"As": 39.0, "Ge": 6.0, "Te": 55.0}, "method": "One cell of this glass, which learned potentials quenched from the melt and DFT then relaxed. One cell's values scatter about the glass's. The melts were cooled under a load, which was chosen to bring six trial glasses near their measured densities. So fast a quench leaves more disorder than a real glass has, and the composition may really crystallise or unmix. VASP then calculated the cells in r²SCAN+rVV10 at one k-point, without spin. A cell counts as relaxed if no force is over 0.15 eV/Å. A learned potential proposes how the ions follow a strain or a field, and directions in which it slides are pinned. That can leave one cell's modulus a fifth too high. The moduli are Voigt's averages, an upper bound. Neighbours are counted within 0.4 Å of the sum of their covalent radii but not across four-membered rings, and their means are over the atoms. The mean bond length averages each kind of bond's median. The formation energy is from the elements' crystals and molecules, whose runs had their own cutoff and k-meshes, with no correction. The electrons' responses are plain r²SCAN's. The spectrum is of independent electrons on a finer mesh, with the empty bands raised by HSE06's shift. Tauc's line is fitted where α is 100,000 to 400,000 per cm. The index is at 1550 nm, from that spectrum alone. The index leaves out the defects' absorption, below the Tauc gap or under 0.25 eV in r²SCAN. A nearly gapless cell's index can be a fifth from the others'.", "check_against_measurements": {"summary": "Against measurements on chalcogenide films and glasses, this method's mean error, and its root-mean-square error in a change, were: density 3% low and 4% (32 cases, and 1 with no value); Young's modulus 14% low and 20% (32 cases); index 7% high and 11% (18 cases); dielectric constant κ 4% high and 24% (8 cases, and 2 with no value); Tauc gap 22% low and 29% (27 cases). Over amorphous materials of all sorts, they were 1% high and 2% for 50 bond lengths, and 1% high and 13% for 53 coordination numbers. Between like materials the Tauc gap did no better than predicting no change. There were too few cases to judge dielectric constant κ. No formation energy or thermal conductivity was compared.", "properties": {"density": {"bar": "met", "least_change_taken_as_resolved": "10%"}, "Young's modulus": {"bar": "missed, with an error in a change of 20%, against a bar of 13% and 44% for predicting no change", "least_change_taken_as_resolved": "22%"}, "refractive index": {"bar": "missed, with an error in a change of 11%, against a bar of 3.5% and 22% for predicting no change", "least_change_taken_as_resolved": "13%"}, "mean bond length": {"bar": "missed, with an error in a change of 2.7% among films, against a bar of 2% and 22% for predicting no change", "least_change_taken_as_resolved": "4%"}, "mean coordination number": {"bar": "missed, with an error in a change of 13% (15% among films), against a bar of 10% and 69% for predicting no change", "least_change_taken_as_resolved": "17%"}}, "failed": {"Tauc gap, between like materials": "an error in a change of 29%, against a bar of 9% and 24% for predicting no change"}}, "atoms_in_the_cell": {"As": 40, "Ge": 6, "Te": 56}, "density_g_per_cm3": 5.271, "youngs_modulus_gpa": 19.838, "mean_coordination": 2.549, "mean_bond_length_angstrom": 2.629, "formation_energy_ev_per_atom": 0.088, "static_dielectric_constant": 19.086, "refractive_index": 3.855, "tauc_gap_ev": 0.894, "bulk_modulus_gpa": 16.269, "shear_modulus_gpa": 7.649, "electronic_dielectric_constant": 13.086, "hse06_gap_between_levels_at_gamma_ev": 1.049, "failures": [], "structure_from_the_learned_potential": {"cubic_cell_side_angstrom": 14.787, "positions_angstrom": {"As": [[10.809, 9.148, 11.163], [6.862, 13.451, 9.969], [8.934, 9.737, 7.988], [1.851, 10.798, 12.171], [4.159, 13.367, 5.652], [0.875, 1.052, 5.637], [11.966, 4.097, 12.856], [9.382, 1.535, 1.851], [6.436, 3.808, 12.679], [9.735, 2.988, 12.823], [2.125, 7.114, 12.591], [11.104, 5.209, 1.595], [10.684, 13.806, 13.88], [14.119, 1.94, 11.462], [7.749, 12.525, 4.274], [14.087, 7.103, 3.058], [4.314, 3.148, 4.118], [2.727, 7.601, 0.2], [7.344, 2.47, 9.471], [7.81, 4.103, 3.399], [0.909, 4.631, 5.184], [0.356, 8.787, 12.283], [12.0, 0.029, 4.472], [7.408, 6.251, 4.563], [12.294, 13.726, 0.979], [8.846, 12.865, 0.5], [1.585, 6.42, 3.635], [10.493, 10.854, 6.386], [14.376, 7.992, 10.056], [3.491, 12.123, 8.527], [4.914, 4.783, 2.308], [0.85, 8.972, 8.169], [0.954, 10.619, 1.836], [10.773, 7.422, 2.619], [13.561, 5.025, 1.788], [4.648, 12.563, 10.678], [2.182, 13.375, 2.65], [4.517, 14.008, 3.27], [5.078, 6.726, 3.862], [10.492, 14.251, 2.617]], "Ge": [[13.548, 3.524, 9.627], [1.983, 12.449, 4.895], [4.598, 0.708, 12.66], [10.513, 1.743, 7.857], [4.528, 9.887, 8.534], [10.571, 1.406, 14.512]], "Te": [[3.502, 0.935, 10.333], [5.086, 3.883, 9.295], [3.313, 0.862, 6.602], [11.193, 10.159, 13.608], [5.699, 11.662, 2.893], [5.284, 6.09, 12.058], [8.6, 9.258, 13.986], [9.923, 14.639, 6.132], [12.444, 13.598, 9.77], [14.534, 8.424, 0.861], [12.953, 2.094, 0.359], [7.408, 11.748, 13.383], [2.31, 4.741, 1.735], [4.163, 5.217, 5.822], [10.615, 0.773, 10.309], [12.899, 2.527, 7.306], [8.812, 3.703, 7.689], [11.884, 11.261, 1.934], [3.123, 10.221, 0.349], [11.608, 6.444, 13.983], [4.651, 2.767, 14.26], [12.344, 9.096, 5.824], [7.327, 0.174, 0.941], [8.144, 7.259, 2.252], [1.189, 11.393, 9.566], [5.692, 10.06, 10.841], [10.103, 7.438, 8.477], [9.587, 11.211, 10.115], [12.823, 10.071, 9.808], [13.059, 12.371, 4.278], [3.117, 7.717, 8.537], [1.677, 3.113, 11.892], [5.791, 9.676, 6.3], [0.214, 0.08, 9.879], [10.259, 3.788, 4.279], [3.636, 13.677, 14.27], [9.058, 10.261, 4.247], [6.649, 2.16, 4.749], [14.638, 12.019, 13.363], [7.116, 0.047, 12.227], [1.783, 9.925, 4.338], [8.063, 6.893, 10.354], [6.649, 0.404, 7.984], [13.635, 3.53, 3.922], [0.176, 13.444, 6.52], [1.061, 4.672, 9.046], [11.019, 6.64, 5.102], [0.338, 5.302, 13.197], [1.021, 14.497, 13.99], [14.562, 6.182, 7.016], [7.101, 12.05, 6.899], [6.358, 6.168, 8.221], [5.422, 7.439, 14.461], [11.688, 5.131, 10.397], [8.273, 4.516, 14.375], [0.932, 0.836, 3.006]]}}, "structure_relaxed_by_dft": {"cubic_cell_side_angstrom": 14.937, "positions_angstrom": {"As": [[10.924, 9.321, 11.364], [6.939, 13.501, 9.933], [8.971, 9.959, 8.222], [1.901, 10.993, 12.419], [4.215, 13.465, 5.727], [0.9, 1.043, 5.664], [12.096, 4.279, 13.076], [9.379, 1.528, 1.924], [6.482, 3.825, 12.843], [9.849, 3.183, 13.022], [2.211, 7.318, 12.892], [11.128, 5.153, 1.599], [10.675, 14.024, 14.014], [14.43, 2.102, 11.455], [7.834, 12.737, 4.299], [14.181, 6.98, 3.101], [4.33, 3.131, 4.129], [2.864, 7.729, 0.362], [7.304, 2.427, 9.546], [7.859, 4.099, 3.359], [0.933, 4.579, 5.118], [0.405, 8.971, 12.577], [12.066, 0.028, 4.528], [7.474, 6.256, 4.516], [12.286, 13.966, 0.975], [8.863, 12.978, 0.467], [1.583, 6.306, 3.502], [10.699, 10.97, 6.7], [14.629, 8.118, 10.345], [3.584, 12.108, 8.534], [4.948, 4.665, 2.212], [0.969, 9.1, 8.462], [0.937, 10.715, 1.96], [10.902, 7.322, 2.75], [13.611, 4.967, 1.74], [4.711, 12.667, 10.676], [2.281, 13.47, 2.606], [4.618, 14.102, 3.334], [5.131, 6.665, 3.701], [10.493, 14.388, 2.708]], "Ge": [[13.706, 3.732, 9.68], [2.058, 12.547, 4.872], [4.728, 0.674, 12.699], [10.624, 1.864, 7.99], [4.668, 9.884, 8.625], [10.534, 1.477, 14.681]], "Te": [[3.684, 1.037, 10.371], [5.091, 3.873, 9.342], [3.354, 0.834, 6.599], [11.324, 10.345, 13.775], [5.851, 11.789, 2.873], [5.111, 5.998, 12.254], [8.782, 9.412, 14.284], [10.045, 14.884, 6.259], [12.735, 13.909, 9.844], [14.536, 8.571, 1.056], [13.09, 1.471, 0.341], [7.471, 11.805, 13.518], [2.39, 4.793, 1.478], [4.144, 5.285, 5.718], [10.904, 0.901, 10.42], [12.864, 2.967, 7.319], [8.841, 3.796, 7.941], [11.394, 11.104, 2.594], [3.076, 10.428, 0.363], [11.765, 6.593, 14.238], [4.779, 2.638, 14.433], [12.238, 8.921, 6.254], [7.388, 0.184, 0.823], [8.26, 7.493, 2.33], [1.286, 11.491, 9.705], [5.91, 10.208, 10.878], [10.112, 7.616, 8.612], [9.827, 11.455, 10.275], [13.028, 10.16, 10.079], [13.069, 12.464, 4.407], [3.199, 7.756, 8.816], [1.826, 3.342, 11.776], [5.888, 9.644, 6.329], [0.314, 0.319, 9.744], [10.36, 3.719, 4.18], [3.75, 13.724, 14.256], [9.334, 10.489, 4.422], [6.683, 2.245, 4.824], [14.804, 12.314, 13.377], [7.222, 14.863, 12.214], [1.797, 9.983, 4.353], [7.898, 7.126, 10.344], [6.752, 0.358, 7.991], [13.803, 3.431, 3.874], [0.196, 13.583, 6.444], [1.045, 4.864, 8.959], [10.907, 6.366, 5.193], [0.418, 5.436, 13.219], [1.194, 14.719, 14.043], [14.791, 6.284, 6.796], [7.165, 12.114, 6.854], [6.318, 6.195, 8.225], [5.448, 7.419, 14.633], [11.881, 5.319, 10.685], [8.29, 4.667, 14.518], [0.971, 0.755, 3.025]]}}, "run_times": ["melt and quench on a learned NEP in LAMMPS, and an anneal on PET-MAD-S 1.6, 6 runs (98 to 102 atoms): 695 to 932 s each on 4 vCPUs (AMD EPYC, Intel Xeon).", "r²SCAN+rVV10 relaxation in VASP, 6 runs (98 to 102 atoms): 860 to 1,870 s each on 16 vCPUs (AMD EPYC, Intel Xeon).", "r²SCAN response to a field in VASP, 3 runs (98 to 102 atoms): 2,110 to 3,707 s each on 16 vCPUs (AMD EPYC, Intel Xeon).", "r²SCAN+rVV10 force constants in VASP, 3 runs (98 to 102 atoms): 451 to 1,111 s each on 16 vCPUs (AMD EPYC, Intel Xeon).", "r²SCAN+rVV10 elastic constants in VASP, 6 runs (98 to 102 atoms): 916 to 2,270 s each on 16 vCPUs (AMD EPYC, Intel Xeon).", "HSE06 levels in VASP, 4 runs (98 to 102 atoms): 221 to 264 s each on 16 vCPUs (AMD EPYC, Intel Xeon).", "r²SCAN optical spectrum in VASP, 4 runs (98 to 102 atoms): 525 to 979 s each on 16 vCPUs (AMD EPYC, Intel Xeon).", "r²SCAN response to a field in VASP, with no result: 7,334 s on 16 vCPUs (AMD EPYC)."]}